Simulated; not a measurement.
{"formula": "Pd2CuAg", "space_group": "R3m", "property": "relaxed structure and formation energy", "method": {"name": "r²SCAN", "program": "dft", "known_error": "On alloys and other crystals with few anions or none in our tests, it missed measured formation enthalpies by 0.05 eV per atom and volumes by 1.5% on average. Its competing phases and elements may have used any of our builds. Put on one zero, their energies agreed within 0.13 meV per atom in nine of ten, but about one magnetic run in fifty ended in another state."}, "notes": ["A learned potential took the relaxation's first steps, and DFT finished it. No distortion of lower symmetry was looked for, except any that an order of spins or orbitals brings, so the crystal may be unstable against one.", "The hull is built from a list of measured and predicted phases of these elements, in the same method. Most of those were relaxed by a learned potential and then loosely by DFT, which in a few left the potential's cell as it was.", "In our tests the cohesive energies of 22 transition metals missed by 0.4 eV per atom on average, and a compound carries its elements' errors in proportion.", "The states at the Fermi level are averaged over about 0.1 eV.", "A label such as Pd1 counts that element's sites, in the structure's order.", "The formation energy is relative to fcc Pd (ferromagnetic in r²SCAN, unlike the real metal; the moments lower that metal by about 10 meV per Pd atom), fcc Cu and fcc Ag.", "Our list of phases has no other structure of this formula, so none was compared."], "values": {"formation_energy_eV_per_atom": -0.067, "energy_above_hull_meV_per_atom": 33, "cohesive_energy_eV_per_atom": 3.81, "band_gap_eV": 0.0, "states_at_fermi_level_per_eV_per_atom": 0.48, "unenhanced_sommerfeld_coefficient_mJ_per_K2_per_mol_of_atoms": 1.12, "density_g_per_cm3": 10.85, "volume_Å3_per_atom": 14.7, "magnetic_order": "none", "dimensions_of_bonding": 3, "is_polar": true, "nearest_neighbours_Å": {"Pd–Cu": 2.6, "Ag–Ag": 2.77}, "neighbours": {"Pd1": "3 Cu at 2.60 Å, 6 Pd at 2.77 Å and 3 Ag at 2.85 Å [cuboctahedron]", "Pd2": "3 Cu at 2.61 Å, 6 Pd at 2.77 Å and 3 Ag at 2.86 Å [anticuboctahedron]", "Cu": "6 Pd (3 at 2.60 and 3 at 2.61 Å) and 6 Cu at 2.77 Å [cuboctahedron]", "Ag": "6 Ag at 2.77 Å and 6 Pd (3 at 2.85 and 3 at 2.86 Å) [anticuboctahedron]"}, "lowest_mixture_of_other_formulas": [{"formula": "PdAg", "space_group": "R-3m", "share_of_atoms": 0.5, "formation_energy_eV_per_atom": -0.076, "structure_is_from": "the Materials Project"}, {"formula": "PdCu", "space_group": "Pm-3m", "share_of_atoms": 0.5, "formation_energy_eV_per_atom": -0.124, "structure_is_from": "the Materials Project"}], "energy_above_that_mixture_meV_per_atom": 33}, "structure": {"cell": {"a": 2.77, "c": 26.536}, "sites": [["Pd", "3a", 0, 0, 0], ["Pd", "3a", 0, 0, 0.1782], ["Cu", "3a", 0, 0, 0.5892], ["Ag", "3a", 0, 0, 0.4223]], "relaxed_in": "r²SCAN", "before_relaxation": {"source": "a calculated one from the Alexandria database", "space_group": "R3m", "cell": {"a": 2.803, "c": 26.937}, "sites": [["Pd", "3a", 0, 0, 0], ["Pd", "3a", 0, 0, 0.178], ["Cu", "3a", 0, 0, 0.5891], ["Ag", "3a", 0, 0, 0.4222]]}}, "notes_on_the_results": {"notes": ["No lower state came from starting with parallel spins."]}, "run_times": {"relaxation_and_ground_state": ["The learned potential PET-MAD, first guess at the structure, which DFT may not use (4 atoms): 8 s on 4 vCPUs (AMD EPYC).", "r²SCAN single point, 4 runs (4 atoms): from 8 s (675 k-points, light settings) to 17 s (675 k-points, spin-polarised, light settings) on 4 vCPUs (Intel Xeon), summing to 50 s.", "r²SCAN relaxation (4 atoms, 784 k-points, 6 steps): 20 s on 4 vCPUs (Intel Xeon).", "r²SCAN relaxation (4 atoms, 3,456 k-points, 4 steps): 28 s on 16 vCPUs (Intel Xeon).", "r²SCAN single point with band energies (4 atoms, 784 k-points, bands at 338 k-points): 35 s on 4 vCPUs (Intel Xeon).", "Together these used 15 vCPU-minutes."]}}